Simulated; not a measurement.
{"formula": "BaSc2Sn2O", "space_group": "P4/mmm", "property": "optical response and colour of a metal", "method": {"name": "r²SCAN", "program": "dft", "known_error": "In our tests on 21 metals, its reflectance near 633 nm missed the measured one by 4 percentage points in the median, but by 19 to 28 in copper, TiN and AuAl₂, and in an earlier test by 38 in VN."}, "notes": ["The spectrum is that of independent particles, without local fields or spin–orbit coupling. The free electrons' damping isn't calculated, but taken as 0.1 eV. The transitions between bands are smeared by 0.1 eV, and their lifetimes, which would smooth peaks and dips, are left out.", "A reflectance is a flat surface's at normal incidence, and the colour is that of its mirror reflection in daylight. They and ε are means over polarisations. The film is free-standing and has that mean ε, and the sunlight is AM1.5G. The sphere is far smaller than the wavelength, and a value for a range is a mean over photon energy. The dip is the lowest clear local minimum from 390 to 750 nm, and its place is only rough.", "The lowest plasmon is taken as the first energy at which ε₁ rises through zero with an ε₂ under 2, or under 5 if that zero is sharp. The strongest peak of energy loss can lie far higher. Over 8 eV ε₁ often grazes zero, so the plasmon can be many eV wide, and another zero could have counted. Its energy hasn't been tested against measurement."], "structure": {"cell": {"a": 4.589, "c": 6.738}, "sites": [["Ba", "1a", 0, 0, 0], ["Sc", "2e", 0, 0.5, 0.5], ["Sn", "2h", 0.5, 0.5, 0.2177], ["O", "1b", 0, 0, 0.5]], "relaxed_in": "r²SCAN", "starting_structure": "a calculated one from the Alexandria database"}, "values": {"unscreened_plasma_energy_of_free_electrons_eV": 2.75, "least_unscreened_plasma_energy_over_polarisations_eV": 2.1, "polarisation_of_plasmon_and_onset": "along c", "lowest_plasmon_eV": 10.01, "interband_onset_eV": null, "reflectance_percent": {"450 nm": 38, "550 nm": 43, "633 nm": 41, "650 nm": 41}, "permittivity_at_633_nm": {"ε1": 5.6, "ε2": 12}, "dip_in_reflectance": {"wavelength_nm": 410, "reflectance_percent": 36}, "interband_ε2": {"0.5 eV": 11, "0.75 eV": 9.3, "1 eV": 12, "1.25 eV": 12, "1.5 eV": 11, "2 eV": 12, "3 eV": 9.1, "5 eV": 8.7}, "colour_CIELAB": {"L*": 71, "a*": -3, "b*": 4, "C*": 5}, "sunlight_absorbed_by_an_opaque_piece_percent": 58, "daylight_through_a_10_nm_film_percent": 34, "width_of_hyperbolic_range_eV": 0.0, "absorption_of_a_small_sphere_in_water_um2_per_um3": {"400 to 700 nm": 16, "700 to 1350 nm": 6.5}, "mean_interband_ε2_from_800_to_2500_nm": 11}, "ground_state": {"method": "r²SCAN", "program": "dft", "energy_above_hull_meV_per_atom": 91, "magnetic_order": "none"}, "notes_on_the_results": {"notes": ["The free electrons' plasma energy is 2.75 eV (2.1 across c and 3.7 along c). The plasmon is given for light polarised along c, where the crystal conducts best. That polarisation's ε₁ first rises through zero at 0.89 eV, but with an ε₂ of 8.8 that is too damped to count as a plasmon. The lowest zero that is sharp, or has little loss, is the plasmon at 10.01 eV.", "Up to 8 eV, the mean ε₂ of the transitions between bands has local peaks of 13 at 1.8 eV and 8.8 at 5.0 eV. For light polarised along c, the ε₂ of the transitions between bands is already over 1 at 0.3 eV, the lowest energy that is looked at, so no onset is given. A clear window, in which it stays under 1 just above the plasmon, is looked for only where the plasmon lies under 5 eV.", "At 633 nm, by axis, ε is 8.4 + 9.5i across c and −0.07 + 18i along c. Depending on the polarisation, it reflects 36% across c and 52% along c, a contrast of 16 points.", "The absorption of a small sphere of it in water has no strong, clear peak between 0.5 and 5 eV, but rises to 55 μm² per μm³ by 5 eV. The sphere's plasmon needs ε₁ near −3.5 and a small ε₂.", "From 3.65 eV to 5.07 eV, ε₁ is negative for one polarisation and positive for another, and that is the widest of several such stretches. But to count as hyperbolic it has to be larger in size than ε₂ in both, and no such range is 0.05 eV wide. Within that stretch it comes nearest at 4.89 eV, where ε is 4.0 + 8.1i across c and −3.7 + 7.8i along c."]}, "run_times": {"this_property": ["r²SCAN single point with independent-particle optics (6 atoms, 400 k-points, 100-point k-mesh for the optics, 90 bands, k·p interpolation between the k-points): 37 s on 4 vCPUs (Intel Xeon)."]}}